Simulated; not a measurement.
{"formula": "Tl3Tb2HoSe6", "space_group": "C2/m", "property": "electric field gradients and quadrupole couplings", "method": {"name": "r²SCAN+rVV10", "program": "our DFT code", "known_error": "In our tests on 74 crystals, 83 quadrupole couplings of various elements lay typically 10% from the measured ones, and within 25% four times in five, though small ones can be far off."}, "notes": ["The gradients are for atoms at rest. Vzz is the tensor's principal value of largest size. A site's number counts its element's sites in the structure's order.", "Spin–orbit coupling is left out, which can move the gradients at and beside Tl. In our tests it moved some heavy elements' by next to nothing, and Bi's in Bi₂Se₃ by over half.", "We haven't compared a gradient at Tl1 and Tl2 with measurement, so the known error doesn't cover it.", "The remaining notes are on the crystal's structure and ground state.", "Tb and Ho are calculated as trivalent, with their 4f electrons held in the core, so those moments and levels are left out. Their PAW files are pslibrary's, regenerated with an added f projector that was set by agreement with VASP.", "The gap in r²SCAN+rVV10 is typically 20 to 30% too narrow, by our tests.", "The ground state's values with spin–orbit coupling are our DFT code's without it, plus the changes that VASP finds in r²SCAN, since our DFT code can't add it with our PAW files that hold 4f electrons in the core."], "structure": {"cell": {"a": 7.161, "b": 12.405, "c": 8.055, "beta": 107.24}, "sites": [["Tl", "2a", 0, 0, 0], ["Tl", "4g", 0, 0.3328, 0], ["Tb", "4h", 0, 0.1666, 0.5], ["Ho", "2d", 0, 0.5, 0.5], ["Se", "4i", 0.238, 0, 0.7065], ["Se", "8j", 0.2342, 0.3345, 0.706]], "relaxed_in": "r²SCAN+rVV10", "starting_structure": "a calculated one from the Alexandria database"}, "values": {"sites": {"Tl1": {"Vzz_1e21_V_per_m2": -6.27, "asymmetry": 0.11}, "Tl2": {"Vzz_1e21_V_per_m2": -6.22, "asymmetry": 0.04}, "Tb": {"Vzz_1e21_V_per_m2": null}, "Ho": {"Vzz_1e21_V_per_m2": null}, "Se1": {"Vzz_1e21_V_per_m2": 2.63, "asymmetry": 0.06, "Vzz_axis": "at 55° to its shortest bond (to Ho)"}, "Se2": {"Vzz_1e21_V_per_m2": 2.56, "asymmetry": 0.06, "Vzz_axis": "at 55° to its shortest bond (to Ho)"}}}, "ground_state": {"method": "r²SCAN+rVV10", "program": "our DFT code", "energy_above_hull_meV_per_atom": 0, "magnetic_order_without_4f_moments": "none"}, "notes_on_the_results": {"notes": ["In 10²¹ V/m², Vzz comes out as +1.68 (asymmetry 0.11) at Tb and +1.11 (asymmetry 0.15) at Ho. That isn't given as a value, since the 4f electrons are frozen as a round shell, which leaves out their own gradient.", "By Löwdin's projections, Se1's p orbital along the axis of Vzz holds 1.54 electrons, and the two across it 1.58 each on average; Se2's p orbital along the axis of Vzz holds 1.54 electrons, and the two across it 1.58 each on average. These counts move charge from anions to cations, so they compare only between sites with like neighbours, and to about 0.03 electron. In our tests an imbalance of under 0.2 electron followed the gradient poorly."]}, "run_times": {"this_property": ["Our DFT code, r²SCAN+rVV10 single point with electric field gradients (12 atoms, 108 k-points): 10 s on 16 vCPUs (AMD EPYC).", "Our DFT code, r²SCAN+rVV10 single point (12 atoms, 108 k-points): 16 s on 16 vCPUs (Intel Xeon).", "Together these used 6.9 vCPU-minutes."]}}